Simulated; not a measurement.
{"formula": "Sr2BN2I", "space_group": "P2_1/m", "property": "lattice thermal conductivity", "of": {"temperature_K": 300}, "method": {"name": "the phonons' Boltzmann equation with three-phonon, four-phonon and isotope scattering, and wave-like tunnelling between branches, on forces from r²SCAN", "program": "The DFT code, phono3py 4.13 and FourPhonon 1.3, with our own scripts for the force constants", "known_error": "In our test of r²SCAN near 300 K on 44 crystals that are bonded in three dimensions, it lay typically 13% above single crystals' measured values and 50% above polycrystals', and one in ten was off by a factor of 2."}, "notes": ["The conductivity is a mean over directions, for the perfect lattice as it is at 0 K, whether or not that survives to this temperature.", "The force constants were fitted to the forces in 70 randomly displaced supercells, with Born charges found by perturbation theory with r²SCAN.", "The strongest bonds set the cubic forces' share, which says little of a loosely held atom.", "The carriers' medians are weighted by the heat that each mode carries, and that of the free path needn't be the product of the other two. These medians follow whichever modes still carry the heat, so more scattering can raise them.", "The carriers' speed along a direction is only its part that way, and the figures that name no direction are of the mean.", "Branches are counted from the lowest at each wavevector.", "The phonons' mesh has 325 wavevectors, and a listed mode's share of the heat is that of all its equivalent wavevectors together. The modes nearest Γ also stand for the longer waves that the mesh misses, so their shares, and those of the lowest frequencies, depend on the mesh. The four-phonon rates are sampled at random, so the lifetime and share of a mode that is scattered mostly that way can be far off.", "Tunnelling between branches is in the conductivity, and is left out of the shares of the heat and of the medians.", "An element's sites are numbered in the order in which the structure lists them.", "Wavevectors q are in the reciprocal axes of the conventional cell.", "The values leave out spin–orbit coupling.", "The remaining notes are on the crystal's structure and ground state.", "The gap in r²SCAN is typically 20 to 30% too narrow, by our tests."], "structure": {"cell": {"a": 10.323, "b": 4.225, "c": 13.294, "beta": 91.24}, "sites": [["Sr", "2e", 0.0756, 0.25, 0.4038], ["Sr", "2e", 0.1944, 0.25, 0.8842], ["Sr", "2e", 0.6044, 0.25, 0.3259], ["Sr", "2e", 0.6483, 0.25, 0.8699], ["B", "2e", 0.1613, 0.25, 0.6474], ["B", "2e", 0.5836, 0.25, 0.1043], ["N", "2e", 0.053, 0.25, 0.5904], ["N", "2e", 0.2694, 0.25, 0.7056], ["N", "2e", 0.4776, 0.25, 0.1606], ["N", "2e", 0.6955, 0.25, 0.0549], ["I", "2e", 0.0792, 0.25, 0.1419], ["I", "2e", 0.6529, 0.25, 0.5966]], "relaxed_in": "r²SCAN", "starting_structure": "a measured one from the Crystallography Open Database"}, "values": {"conductivity_W_per_m_K": 1.7, "conductivity_by_axis_W_per_m_K": {"a": 1.1, "b": 3.0, "c": 0.99}, "isotopically_pure_conductivity_W_per_m_K": 1.7, "conductivity_in_100_nm_grains_W_per_m_K": 1.4, "conductivity_by_axis_within_one_100_nm_grain_W_per_m_K": {"a": 0.81, "b": 2.5, "c": 0.75}, "frequency_below_which_heat_is_carried_in_100_nm_grains_cm-1": {"50%": 52, "90%": 152}, "percent_of_heat_by_the_lowest_three_branches_in_100_nm_grains": 37, "lattice_thermal_diffusivity_mm2_per_s": 1.2, "isochoric_heat_capacity_MJ_per_m3_K": 1.36, "heat_carriers": {"median_free_path_nm": 11, "median_speed_km_per_s": 1.6, "median_lifetime_ps": 7.5, "percent_of_heat_capacity_that_carries_half_the_heat": 2.8}, "heat_carriers_along_the_best_direction": {"median_speed_km_per_s": 1.2, "median_lifetime_ps": 5.9, "percent_of_heat_capacity_that_carries_half_the_heat": 4.2}, "heat_carriers_along_the_worst_direction": {"median_speed_km_per_s": 1.1, "median_lifetime_ps": 12, "percent_of_heat_capacity_that_carries_half_the_heat": 0.47}, "frequency_below_which_heat_is_carried_cm-1": {"50%": 44, "90%": 128}, "percent_of_heat_by_frequency_cm-1": {"0 to 25": 24, "25 to 50": 32, "50 to 75": 18, "75 to 100": 7, "100 to 125": 7, "125 to 150": 3, "150 to 175": 2, "175 to 200": 0, "200 to 225": 0, "over 225": 5}, "percent_of_heat_by_branch": {"1": 19, "2": 15, "3": 14, "4": 5, "5": 4, "6": 3, "7 to 72": 40}, "modes_that_carry_the_most_heat": [{"branch": 2, "at": "q = (1/5, 1/13, 0)", "equivalent_wavevectors": 4, "frequency_cm-1": 17, "speed_km_per_s": 1.9, "lifetime_ps": 65, "percent_of_heat": 2.5}, {"branch": 3, "at": "q = (0, 1/13, 1/5)", "equivalent_wavevectors": 4, "frequency_cm-1": 29, "speed_km_per_s": 3.7, "lifetime_ps": 18, "percent_of_heat": 2.2}, {"branch": 1, "at": "q = (1/5, 0, 0)", "equivalent_wavevectors": 2, "frequency_cm-1": 13, "speed_km_per_s": 1.9, "lifetime_ps": 88, "percent_of_heat": 2.1}, {"branch": 3, "at": "q = (0, 1/13, 0)", "equivalent_wavevectors": 2, "frequency_cm-1": 26, "speed_km_per_s": 4.1, "lifetime_ps": 21, "percent_of_heat": 2.1}, {"branch": 2, "at": "q = (0, 0, 1/5)", "equivalent_wavevectors": 2, "frequency_cm-1": 10, "speed_km_per_s": 1.9, "lifetime_ps": 110, "percent_of_heat": 1.8}, {"branch": 1, "at": "q = (0, 1/13, 0)", "equivalent_wavevectors": 2, "frequency_cm-1": 11, "speed_km_per_s": 1.8, "lifetime_ps": 92, "percent_of_heat": 1.7}, {"branch": 1, "at": "q = (0, 0, 1/5)", "equivalent_wavevectors": 2, "frequency_cm-1": 8, "speed_km_per_s": 1.6, "lifetime_ps": 140, "percent_of_heat": 1.7}, {"branch": 3, "at": "q = (1/5, 0, 0)", "equivalent_wavevectors": 2, "frequency_cm-1": 24, "speed_km_per_s": 3.6, "lifetime_ps": 18, "percent_of_heat": 1.6}], "heat_capacity_weighted_anharmonic_linewidth_percent_of_frequency": 1.9, "cubic_forces_at_classical_thermal_displacements_percent_of_harmonic": 17, "four_phonon_percent_of_heat_carrying_phonons_scattering": 16, "tunnelling_percent_of_conductivity": 9}, "ground_state": {"method": "r²SCAN", "program": "dft", "energy_above_hull_meV_per_atom": 0, "magnetic_order": "none"}, "notes_on_the_results": {"notes": ["The conductivity would be 25% higher without four-phonon scattering, and 5% lower in the relaxation-time approximation.", "Our own correction for the longest sound waves, which phono3py's mesh samples poorly, gives 10% of the conductivity.", "The grains' walls are taken to scatter every phonon. The conductivity in grains includes 0.16 W/(m K) of tunnelling, which was calculated again with the walls' scattering added to the modes' widths. The values by axis within one grain include tunnelling.", "Tunnelling isn't calculated again for the mean values without four-phonon scattering and with one isotope of each element, but is held at 0.16 W/(m K).", "By the fitted force constants, the lowest optical mode at Γ is 35 cm⁻¹, moving the atoms mostly along b, with 47% of its kinetic energy on Sr (33% on Sr1) and 44% on I (23% on I2 and 20% on I1); and the lowest mode of the waves that double the cell, at q = (0, 0, 1/2), is 18 cm⁻¹, moving the atoms mostly along b, with 52% of its kinetic energy on Sr (20% on Sr2 and 19% on Sr4) and 37% on I (31% on I1). Under 40 cm⁻¹ the fit can be off by tens of cm⁻¹, and can hide a weak instability. A mode can be low because its atoms are heavy, so these shares needn't show which atom is held most loosely.", "A separate calculation of its harmonic spectrum, by frozen waves, found no imaginary mode at its own wavevectors."]}, "run_times": {"this_property": ["Drawing of randomly displaced supercells: 2 s on 4 vCPUs (AMD EPYC).", "r²SCAN single point, 74 runs: from 9 s (72 atoms, 2 k-points) to 56 s (120 atoms, 6 k-points) on 16 vCPUs (AMD EPYC), summing to 23 min.", "r²SCAN DFPT permittivity and Born charges with their ground state (24 atoms, 20 k-points, further k-points of its own for the field's response): 2.0 min on 4 vCPUs (AMD EPYC 9R45).", "phono3py and FourPhonon, phonon Boltzmann transport with three-phonon scattering and randomly sampled four-phonon processes, after a fit of force constants to given forces (24 atoms, 325 three-phonon q-points): 7.1 min on 16 vCPUs (AMD EPYC).", "Together these used 8.1 vCPU-hours."]}}